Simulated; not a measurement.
{"formula": "AuRuF6", "space_group": "R-3", "property": "effective masses", "method": {"name": "r²SCAN without spin–orbit coupling or phonons, as the bare bands' conductivity masses, averaged over each edge's carriers at 300 K", "program": "The DFT code and BoltzTraP2 26.3.1", "known_error": "We have no test on magnets, whose masses depend strongly on the functional."}, "notes": ["A carrier's mass is the harmonic mean over directions.", "The distance to the next band is the least at one k-point, among the states within 0.1 eV of the edge.", "A density-of-states mass is that of one band with both spins which would hold as many carriers.", "Spin–orbit coupling on its heavy atoms can change the masses markedly.", "The moments are held in their order, which a real crystal may have lost at 300 K. Another order, even of nearly the same energy, can halve or double a heavy mass.", "Coordinates of k are in the reciprocal axes of the conventional cell.", "The remaining notes are on the crystal's structure and ground state.", "The ground state's two gaps alone don't show whether spin–orbit coupling has inverted the bands.", "With spin–orbit coupling a gap in r²SCAN is usually too narrow, unless the bands are inverted, so it needn't be nearer the real one than the gap without.", "The magnetic orders were compared without spin–orbit coupling, which is strong on Ru, and can change which is lowest.", "r²SCAN can choose the wrong magnetic order, or give one to a crystal that really has none."], "caution": "Some of these results are doubtful; see the notes after them.", "structure": {"cell": {"a": 5.177, "c": 15.003}, "sites": [["Au", "3a", 0, 0, 0], ["Ru", "3b", 0, 0, 0.5], ["F", "18f", 0.0241, 0.3075, 0.4265]], "relaxed_in": "r²SCAN", "starting_structure": "a calculated one from the Alexandria database"}, "values": {"electron_mass_mₑ": 2.5, "electron_masses_by_direction_mₑ": {"in the ab plane": 2.6, "along c": 2.2}, "electron_density_of_states_mass_mₑ": 4.7, "effective_density_of_conduction_states_at_300_K_per_cm3": 2.6e+20, "conduction_bottom_at": "zone-boundary point k = (0, 0.5, 1)", "distance_to_the_next_conduction_band_of_its_spin_eV": 0.14, "distance_to_the_conduction_bottom_of_the_other_spin_eV": 1.67, "hole_mass_mₑ": 1.3, "hole_masses_by_direction_mₑ": {"in the ab plane": 1.3, "along c": 1.4}, "hole_density_of_states_mass_mₑ": 5.0, "effective_density_of_valence_states_at_300_K_per_cm3": 2.8e+20, "valence_top_at": "zone-boundary point k = (0.5, 0, 0.5)", "distance_to_the_next_valence_band_of_its_spin_eV": 0.0, "distance_to_the_valence_top_of_the_other_spin_eV": 0.32}, "ground_state": {"method": "r²SCAN", "program": "dft", "energy_above_hull_meV_per_atom": 46, "magnetic_order": "ferromagnetic", "kind_of_order_is_decided_in_this_method": false}, "notes_on_the_results": {"notes": ["The gap of these bands, 0.34 eV, is well under HSE06's, 0.95, so their edges may be other states than the real ones, or have other shapes.", "The remaining notes are on the crystal's structure and ground state.", "The magnetic order is undecided, since the lowest states are too close to rank with confidence.", "The gap depends on the order: in r²SCAN and on the same k-points, another state, with opposed spins and no net moment, has a gap that is 0.19 eV wider.", "Without a U, the gap in r²SCAN of a compound with moments on an open d shell can be several times too narrow."]}, "run_times": {"this_property": ["r²SCAN single point with band energies, 6 runs (8 atoms, 8×8×8 k-mesh, spin-polarised): from 12 s (bands at 1 k-point) to 22 s (bands at 296 k-points) on 16 vCPUs (AMD EPYC), summing to 1.7 min.", "BoltzTraP2, band interpolation and Boltzmann transport (8 atoms, 7 bands, 597 irreducible k-points): 12 s on 4 vCPUs (Intel Xeon).", "Together these used 28 vCPU-minutes."]}}